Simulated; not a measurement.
{"formula": "Ba2Ir3ZnSn4", "space_group": "P-4m2", "property": "electric field gradients and quadrupole couplings", "method": {"name": "r²SCAN", "program": "dft", "known_error": "These runs use's own PAW data, which differ from the ground state's."}, "notes": ["The gradients are for atoms at rest. Vzz is the tensor's principal value of largest size. A coupling is the size of eQVzz/h, for the isotope's tabulated quadrupole moment Q (Stone, IAEA, INDC(NDS)-0833, 2021). A site's number counts its element's sites in the structure's order.", "Spin–orbit coupling is left out, which can move the gradients at and beside Ir and Sn. In our tests it moved some heavy elements' by next to nothing, and Bi's in Bi₂Se₃ by over half."], "caution": "Some of these results are doubtful; see the notes after them.", "structure": {"cell": {"a": 4.699, "c": 10.793}, "sites": [["Ba", "2g", 0, 0.5, 0.2453], ["Ir", "1a", 0, 0, 0], ["Ir", "2g", 0, 0.5, 0.6233], ["Zn", "1b", 0.5, 0.5, 0], ["Sn", "1c", 0.5, 0.5, 0.5], ["Sn", "1d", 0, 0, 0.5], ["Sn", "2g", 0, 0.5, 0.8718]], "relaxed_in": "r²SCAN", "starting_structure": "a calculated one from the Alexandria database"}, "values": {"sites": {"Ba": {"Vzz_1e21_V_per_m2": 4.73, "asymmetry": 0.6, "isotope": "137Ba", "quadrupole_coupling_size_MHz": 27.0, "highest_NQR_line_MHz": 14.3}, "Ir1": {"Vzz_1e21_V_per_m2": 10.5, "asymmetry": 0.0, "Vzz_axis": "along c", "isotope": "191Ir", "quadrupole_coupling_size_MHz": 206, "highest_NQR_line_MHz": 103}, "Ir2": {"Vzz_1e21_V_per_m2": -6.55, "asymmetry": 0.49, "Vzz_axis": "along c (towards a neighbouring Sn)", "isotope": "191Ir", "quadrupole_coupling_size_MHz": 129, "highest_NQR_line_MHz": 67.2}, "Zn": {"Vzz_1e21_V_per_m2": null}, "Sn1": {"Vzz_1e21_V_per_m2": -5.66, "asymmetry": 0.0}, "Sn2": {"Vzz_1e21_V_per_m2": -6.22, "asymmetry": 0.0}, "Sn3": {"Vzz_1e21_V_per_m2": 4.38, "asymmetry": 0.86}}}, "ground_state": {"method": "r²SCAN", "program": "dft", "energy_above_hull_meV_per_atom": 93, "magnetic_order": "none"}, "notes_on_the_results": {"notes": ["In 10²¹ V/m², Vzz comes out as +0.14 (asymmetry 0.00) at Zn. That isn't given as a value, since it changes much with the k-points.", "By Löwdin's projections in the DFT code, Ir1's d orbitals hold 8.31 electrons, and dxy + dx²−y² − (dxz + dyz)/2 − dz² is −0.05, with z along the axis of Vzz; Ir2's d orbitals hold 8.26 electrons, and dxy + dx²−y² − (dxz + dyz)/2 − dz² is −0.03, with z along the axis of Vzz. These counts move charge from anions to cations, so they compare only between sites with like neighbours, and to about 0.03 electron. A positive imbalance makes Vzz more positive, but uneven p orbitals, which aren't counted, often outweigh it.", "The gradient at Ir1 and Ir2 is less sure than the known error says.", "At Ba, Sn1, Sn2 and Sn3, a coarser mesh of k-points may change the gradient by up to a quarter, or by 0.04 × 10²¹ V/m² where it is small.", "Where the asymmetry is near 1, Vzz's sign and axis say little."]}, "run_times": {"this_property": ["r²SCAN single point with electric field gradients (10 atoms, 1,620 k-points): 2.2 min on 4 vCPUs (Intel Xeon).", "r²SCAN single point with electric field gradients on a coarser k-mesh as a check (10 atoms, 768 k-points): 1.8 min on 4 vCPUs (Intel Xeon).", "r²SCAN single point (10 atoms, 384 k-points): 43 s on 4 vCPUs (AMD EPYC).", "Together these used 19 vCPU-minutes."]}}